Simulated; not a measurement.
{"formula": "BaPd2Cu3", "space_group": "P6/mmm", "property": "optical response and colour of a metal", "method": {"name": "r²SCAN", "program": "dft", "known_error": "In our tests on 21 metals, its reflectance near 633 nm missed the measured one by 4 percentage points in the median, but by 19 to 28 in copper, TiN and AuAl₂, and in an earlier test by 38 in VN."}, "notes": ["The spectrum is that of independent particles, without local fields or spin–orbit coupling. The free electrons' damping isn't calculated, but taken as 0.1 eV. The transitions between bands are smeared by 0.1 eV, and their lifetimes, which would smooth peaks and dips, are left out.", "A reflectance is a flat surface's at normal incidence, and the colour is that of its mirror reflection in daylight. They and ε are means over polarisations. The film is free-standing and has that mean ε, and the sunlight is AM1.5G. The sphere is far smaller than the wavelength, and a value for a range is a mean over photon energy.", "r²SCAN puts the filled d bands of Cu too high, so any transitions from them begin too low, in a true metal by some tenths of an eV.", "The lowest plasmon is taken as the first energy at which ε₁ rises through zero with an ε₂ under 2, or under 5 if that zero is sharp."], "structure": {"cell": {"a": 5.409, "c": 4.181}, "sites": [["Ba", "1a", 0, 0, 0], ["Pd", "2c", "1/3", "2/3", 0], ["Cu", "3g", 0.5, 0, 0.5]], "relaxed_in": "r²SCAN", "starting_structure": "a calculated one from the Alexandria database"}, "values": {"unscreened_plasma_energy_of_free_electrons_eV": 4.79, "polarisation_of_plasmon_and_onset": "none, as they are those of the mean ε", "lowest_plasmon_eV": null, "interband_onset_eV": null, "reflectance_percent": {"450 nm": 49, "550 nm": 49, "633 nm": 52, "650 nm": 53}, "permittivity_at_633_nm": {"ε1": -3.1, "ε2": 14}, "interband_ε2": {"0.5 eV": 3.5, "0.75 eV": 14, "1 eV": 24, "1.25 eV": 26, "1.5 eV": 24, "2 eV": 13, "3 eV": 11, "5 eV": 4.4}, "plasmonic_quality_−ε1/ε2_at_633_nm": 0.22, "colour_CIELAB": {"L*": 76, "a*": 2, "b*": 0, "C*": 2}, "sunlight_absorbed_by_an_opaque_piece_percent": 44, "daylight_through_a_10_nm_film_percent": 33, "width_of_hyperbolic_range_eV": 0.0, "absorption_of_a_small_sphere_in_water_um2_per_um3": {"400 to 700 nm": 19, "700 to 1350 nm": 6.8}, "mean_interband_ε2_from_800_to_2500_nm": 19}, "ground_state": {"method": "r²SCAN", "program": "dft", "energy_above_hull_meV_per_atom": 88, "magnetic_order": "none"}, "notes_on_the_results": {"notes": ["The free electrons' plasma energy is 4.79 eV (4.7 across c and 4.9 along c). The mean ε₁ first rises through zero at 1.08 eV, but with an ε₂ of 24 that is too damped to count as a plasmon. The mean ε has no plasmon up to 24 eV. By axis, the lowest plasmons are: none under 8 eV (a zero at 1.70 eV is too damped) across c and 6.64 eV (a zero at 0.78 eV is too damped) along c.", "Up to 8 eV, the mean ε₂ of the transitions between bands has a local peak of 26 at 1.3 eV. It is already over 1 at 0.3 eV, the lowest energy that is looked at, so no onset is given.", "At 633 nm, by axis, ε is 1.5 + 13i across c and −12 + 16i along c. Depending on the polarisation, it reflects 45% across c and 68% along c, a contrast of 24 points by the unrounded values.", "The absorption of a small sphere of it in water has no strong, clear peak between 0.5 and 5 eV, but rises to 105 μm² per μm³ by 5 eV. The sphere's plasmon needs ε₁ near −3.5 and a small ε₂.", "From 6.64 eV to 8 eV, the highest that is looked at, ε₁ is negative for one polarisation and positive for another, and that is the widest of several such stretches. But to count as hyperbolic it has to be larger in size than ε₂ in both, and no such range is 0.05 eV wide. Within that stretch it comes nearest at 7.12 eV, where ε is −0.72 + 3.2i across c and 0.78 + 1.7i along c."]}, "run_times": {"this_property": ["r²SCAN single point with independent-particle optics (6 atoms, 704 k-points, 99 bands, k·p interpolation between the k-points): 60 s on 4 vCPUs (Intel Xeon)."]}}